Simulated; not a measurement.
{"formula": "Zr3WN6", "space_group": "Cmc2_1", "property": "dielectric response", "method": {"name": "r²SCAN perturbation theory, at 0 K", "program": "dft"}, "notes": ["The indices and the reflectance, at normal incidence, hold well below the gap and above the vibrations, and the polarisability is by Clausius and Mossotti's relation. A single permittivity is a mean over directions, and the single index and the reflectance follow from the mean electronic permittivity. The principal indices are listed lowest first, and the birefringence is their spread.", "Tensors have x along a and y in the plane of a and b, and a Born tensor is that of the atom at its site's listed position, with a row for each direction of the field. An element's sites are numbered in the structure's order.", "The listed frequencies are harmonic, at Γ and transverse, with each degenerate set given once. Stability away from Γ wasn't calculated.", "The static permittivity is for a cell that keeps its shape, so it leaves out any part from a piezoelectric strain.", "The values leave out spin–orbit coupling.", "The remaining notes are on the crystal's structure and ground state.", "The gap in r²SCAN is typically 20 to 30% too narrow, by our tests."], "caution": "Some of these results are doubtful; see the notes after them.", "structure": {"cell": {"a": 8.592, "b": 10.934, "c": 5.321}, "sites": [["Zr", "4a", 0, 0.0951, 0], ["Zr", "8b", 0.1953, 0.4041, 0.0538], ["W", "4a", 0, 0.299, 0.5816], ["N", "4a", 0, 0.2875, 0.2274], ["N", "4a", 0, 0.4568, 0.7186], ["N", "8b", 0.1616, 0.019, 0.2777], ["N", "8b", 0.1631, 0.2299, 0.7531]], "relaxed_in": "r²SCAN", "starting_structure": "a calculated one from the Alexandria database"}, "values": {"static_permittivity": 25.4, "electronic_permittivity": 8.71, "ionic_permittivity": 16.7, "refractive_index": 2.95, "principal_refractive_indices": [2.857, 2.941, 3.053], "birefringence": 0.197, "reflectance_below_the_gap": 0.244, "electronic_polarisability_Å3_per_formula_unit": 21.5, "static_permittivity_tensor": [[27.3, 0, 0], [0, 20.6, 0], [0, 0, 28.3]], "electronic_permittivity_tensor": [[8.65, 0, 0], [0, 8.16, 0], [0, 0, 9.32]], "born_charges_e": [{"site": "Zr1", "mean": 4.89, "tensor": [[4.48, 0, 0], [0, 4.32, -0.49], [0, -0.18, 5.86]]}, {"site": "Zr2", "mean": 5.49, "tensor": [[5.93, 0.84, 0.51], [0.41, 5.08, -0.19], [-0.09, -0.07, 5.46]]}, {"site": "W", "mean": 4.25, "tensor": [[3.56, 0, 0], [0, 3.91, -0.68], [0, -0.04, 5.28]]}, {"site": "N1", "mean": -3.69, "tensor": [[-2.8, 0, 0], [0, -2.79, 0.52], [0, 0.27, -5.47]]}, {"site": "N2", "mean": -3.02, "tensor": [[-2.69, 0, 0], [0, -4.02, -0.37], [0, -0.2, -2.34]]}, {"site": "N3", "mean": -3.82, "tensor": [[-3.92, -0.4, -0.51], [-0.11, -2.91, -0.51], [-0.18, -0.34, -4.62]]}, {"site": "N4", "mean": -2.89, "tensor": [[-3.28, 0.8, -0.52], [1.15, -2.88, 0.08], [-0.44, 0.27, -2.5]]}], "infrared_active_frequencies_cm-1": [122, 130, 134, 139, 140, 170, 172, 179, 184, 188, 199, 212, 238, 264, 280, 293, 295, 301, 340, 356, 377, 382, 390, 406, 423, 427, 437, 449, 481, 501, 505, 525, 548, 598, 605, 678, 693, 697, 757, 780, 789, 807, 931, 943], "permittivity_that_each_adds": [0.0, 0.81, 0.55, 0.0, 0.3, 0.0, 0.59, 0.94, 0.11, 0.27, 1.01, 0.09, 0.0, 0.03, 0.02, 0.0, 0.15, 0.41, 1.16, 3.01, 2.22, 0.1, 0.02, 0.18, 2.02, 0.1, 0.03, 0.39, 0.02, 0.1, 0.53, 0.04, 0.04, 0.06, 0.1, 0.02, 0.01, 0.56, 0.38, 0.0, 0.0, 0.32, 0.0, 0.01], "other_optical_frequencies_cm-1": [88, 138, 167, 174, 204, 276, 339, 411, 430, 466, 483, 723, 836], "highest_polar_longitudinal_frequency_cm-1": 946}, "ground_state": {"method": "r²SCAN", "program": "dft", "energy_above_hull_meV_per_atom": 0, "magnetic_order": "none"}, "notes_on_the_results": {"notes": ["The k-mesh may be coarse for the vibrations. It wasn't refined further, since a small error in their forces would change the static permittivity by under 4%.", "Of the 16.7 that the ions add to the mean permittivity, 3.01 comes from the vibration at 356 cm⁻¹ (kinetic energy 77% N and 20% Zr), 2.22 from that at 377 cm⁻¹ (88% N) and 2.02 from that at 423 cm⁻¹ (90% N). The lowest vibration that adds 0.1 or more is at 130 cm⁻¹ (88% Zr), and adds 0.81. The polar vibrations' mean frequency, weighted by what each adds and taken over inverse squares, is 254 cm⁻¹.", "The lowest optical vibration's kinetic energy is 45% Zr, 44% W and 10% N, and the highest one's 99% N."], "on_the_method": {"known_error": "In our tests against measurements, in r²SCAN, electronic permittivities over 5, in transition metals' compounds, were typically 16% too high (12 crystals), and static ones from 20 to 40 were 16% off (20, mostly measured at room temperature)."}}, "run_times": {"this_property": ["r²SCAN DFPT Γ-point phonons, permittivity and Born charges with their ground state (20 atoms, 75 k-points, further k-points of its own for the field's response): 78 s on 16 vCPUs (AMD EPYC)."]}}